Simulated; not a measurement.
{"formula": "LaCoC", "space_group": "P2_1/c", "property": "orbital make-up of the electronic states", "method": {"name": "r²SCAN, with Löwdin's projections of the states", "program": "our DFT code", "known_error": "In our tests on 61 crystals, our DFT code and VASP agreed within 0.05 eV on a centre and 1 point on a share nine times in ten, but another choice of orbitals often changes a share by 10 to 60% of itself, and typically moves a centre by 0.1 eV, or by 0.3 for an early metal's d and 0.7 for a metal's p."}, "notes": ["Our DFT code projects the states on free atoms' orbitals, made orthogonal by Löwdin's method, and our own script averages over energy, so counts and shares are approximate.", "A shell's centre is the mean energy of the middle 80% of its filled states, over all its element's atoms, and its marks are the means around their 10% and 90% points. Its count includes its share of the bonds, so a formally empty shell has one too.", "Energies are from the Fermi level, and states are counted down to −12 eV, or −17 for La 5d and C 2p. A shell may have gaps between its marks, so its centre is a mean and needn't be a level. Weight in a distant band can pull a mark far out, and the centre too.", "Densities of states are of both spins, and are converged to about 5%, except beside narrow peaks and in dips. Those at the Fermi level are averaged over about 0.1 eV, so beside a steep edge they take in its tail.", "The rest of the states lies in shells that aren't named, such as most elements' outer s, or in no orbital, as between the atoms. Most metals' empty p shells aren't projected on, so their neighbours' counts and shares take in part of that weight.", "The d shell of La is wide enough to take in part of the neighbours' states, so its weight in the filled states and at the Fermi level can be too high.", "The f shell of La is empty in the free atom, so its count is mixed in from other states, and its weight in the filled states and at the Fermi level depends much on the projection.", "The remaining notes are on the crystal's structure and ground state.", "r²SCAN puts the magnetic metals Cr, Fe and Co too low in energy beside many of their compounds, so one that has been made can seem unstable, most of all where that element is among its competing phases."], "caution": "The crystal's structure or ground state is in some doubt; see the notes after the results.", "structure": {"cell": {"a": 5.335, "b": 6.248, "c": 6.501, "beta": 120.38}, "sites": [["La", "4e", 0.1656, 0.042, 0.3387], ["Co", "4e", 0.4393, 0.6197, 0.6016], ["C", "4e", 0.4468, 0.6697, 0.3114]], "relaxed_in": "r²SCAN", "starting_structure": "a calculated one from the Alexandria database"}, "values": {"filled_shells": {"La 5d": {"electrons_per_atom": 2.2, "centre_eV": -2.76, "lower_mark_eV": null, "upper_mark_eV": -0.5}, "La 4f": {"electrons_per_atom": 0.2, "centre_eV": -2.05, "lower_mark_eV": -5.5, "upper_mark_eV": -0.3}, "Co 3d": {"electrons_per_atom": 7.7, "centre_eV": -2.43, "lower_mark_eV": -4.8, "upper_mark_eV": -1.0}, "C 2p": {"electrons_per_atom": 3.2, "centre_eV": -4.03, "lower_mark_eV": -5.5, "upper_mark_eV": -1.6}}, "states_at_the_fermi_level_per_eV_per_atom": 0.19, "mean_states_per_eV_per_atom_in_ranges_from_the_fermi_level": {"−1.5 to 0 eV": 0.61, "−0.3 to 0 eV": 0.39, "0 to 0.3 eV": 0.46, "0 to 1.5 eV": 0.7}, "shares_at_the_fermi_level_percent": {"Co 3d": 45, "La 5d": 33, "C 2p": 12, "La 4f": 5, "the rest": 6}, "states_at_the_fermi_level_per_eV_per_atom_of_its_element": {"La 5d": 0.19, "La 4f": 0.03, "Co 3d": 0.26, "C 2p": 0.067}}, "ground_state": {"method": "r²SCAN", "program": "our DFT code", "energy_above_hull_meV_per_atom": 25, "magnetic_order": "none"}, "notes_on_the_results": {"notes": ["Part of La 5d lies far down, among the s bands, which pull its lower mark down to −8.4 eV, so that isn't given as a value.", "Within 1.5 eV of the Fermi level the density of states, per eV and atom and averaged over about 0.1 eV, is highest (1.20) at the upper end of that range. Within 1.5 eV of the Fermi level it is lowest (0.19) at the Fermi level.", "The remaining notes are on the crystal's structure and ground state.", "The ground state's bands, in r²SCAN, touch or overlap only slightly, and that functional can close a real gap."]}, "run_times": {"this_property": ["Our DFT code, r²SCAN single point with density of states (12 atoms, 294 k-points, 1,716-point k-mesh for the density of states): 50 s on 16 vCPUs (AMD EPYC)."]}}